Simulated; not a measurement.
{"formula": "Sr2GaAlS5", "space_group": "Cmc2_1", "property": "large polarons", "method": {"name": "r²SCAN, by Fröhlich's model and Feynman's solution of it, from the band masses, the Born charges and the vibrations at Γ", "program": "dft", "known_error": "In our tests on six simple semiconductors and halides, the electrons' coupling lay within 20% of the value that follows from measurements in five (listed by Devreese, arXiv:cond-mat/0004497) and was half of it in CuCl (whose measured phonon we took from memory), and holes, edges of d or f bands and compounds of Pb, Bi or Po weren't tested."}, "notes": ["Masses are in electron masses, at the polar phonons' energy from each band edge, and α is the Fröhlich coupling. The model leaves out short-range forces, which can trap a carrier whatever its α.", "Here k is in the reciprocal vectors of the cell that is given.", "The remaining notes are on the crystal's structure and ground state.", "The gap in r²SCAN is typically 20 to 30% too narrow, by our tests."], "structure": {"cell": {"a": 3.729, "b": 17.856, "c": 12.011}, "sites": [["Sr", "4a", 0, 0.1155, 0], ["Sr", "4a", 0, 0.1249, 0.3768], ["Ga", "4a", 0, 0.4378, 0.232], ["Al", "4a", 0, 0.2247, 0.6558], ["S", "4a", 0, 0.045, 0.6249], ["S", "4a", 0, 0.2848, 0.0244], ["S", "4a", 0, 0.3125, 0.2875], ["S", "4a", 0, 0.3494, 0.6849], ["S", "4a", 0, 0.4955, 0.3961]], "relaxed_in": "r²SCAN", "starting_structure": "a calculated one from the Alexandria database"}, "values": {"electron_frohlich_coupling": 1.98, "electron_polaron_binding_meV": 64, "electron_polaron_mass_m_e": 0.7, "hole_frohlich_coupling": 2.69, "hole_polaron_binding_meV": 88, "hole_polaron_mass_m_e": 1.9, "mean_longitudinal_polar_phonon_meV": 32}, "ground_state": {"method": "r²SCAN", "program": "dft", "energy_above_hull_meV_per_atom": 82, "magnetic_order": "none"}, "notes_on_the_results": {"notes": ["ε∞ is 5.15 and ε₀ is 14.1, and 1/ε∞ − 1/ε₀, as a mean over directions, is 0.123. The longitudinal polar modes that screen most lie between 12 and 54 meV. One mean stands for them only roughly.", "Electrons, at the zone-boundary point k = (0, 1, 0): the conductivity mass is 0.42, and α uses ⟨√m⟩² = 0.56. Summed over the polar modes, α is 1.98, and with a mean phonon of 32 meV the length √(ħ/2mω) is 14.7 Å. The polaron is bound by 64.0 meV, and its mass is 0.70. With the band's anisotropy, the coupling adds to the polaron's mass, to first order, as α = 2.64 would in a round band. By direction and band, the masses run from about 0.18 to 2.0 or more, so one mass stands for them only roughly.", "Holes, at Γ: the conductivity mass is 0.87, and α uses ⟨√m⟩² = 1.0. Summed over the polar modes, α is 2.69, and with a mean phonon of 31 meV the length √(ħ/2mω) is 10.9 Å. The polaron is bound by 87.7 meV, and its mass is 1.9. With the band's anisotropy, the coupling adds to the polaron's mass, to first order, as α = 3.74 would in a round band. By direction and band, the masses run from about 0.26 to 2.9 or more, so one mass stands for them only roughly. The band is no ellipsoid, and by a rough estimate its warping could change the polaron's mass by a tenth to a fifth.", "Each band within 0.12 eV of an edge is calculated out to 0.4 Å⁻¹ from it, and interpolated smoothly between the calculated directions. The conductivity mass is from the carriers' mean squared speed in those bands, by Boltzmann's weights. Their kT is set to two fifths of the phonons' energy, so that a parabolic band's current would be carried at that energy.", "For the coupling and the range of masses, a band is taken as a parabola in each direction, which understates α and the polaron's mass where it flattens further out. Where it doesn't reach the phonons' energy, the parabola is fitted where it comes nearest to that, and is rough. In the coupling, a split-off band counts by its Boltzmann factor at 300 K, or is left out if it's over 0.04 eV away and flat in some direction. A polaron's mass is the conductivity mass times the factor that Feynman's whole solution gives for the ellipsoid that best fits its band."]}, "run_times": {"this_property": ["r²SCAN DFPT Γ-point phonons, permittivity and Born charges with their ground state (18 atoms, 81 k-points, further k-points of its own for the field's response): 2.0 min on 16 vCPUs (Intel Xeon).", "r²SCAN single point with band energies, 2 runs (18 atoms, 24 k-points, bands at 56 k-points): 10 to 28 s each on 16 vCPUs.", "Together these used 42 vCPU-minutes."]}}